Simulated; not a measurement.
{"formula": "YPaS4", "space_group": "C2/m", "property": "band gap", "method": {"name": "HSE06, without phonons or spin–orbit coupling, but for the values that name the coupling", "program": "dft", "known_error": "In our three tests on gaps that end in an empty f level, HSE06 without spin–orbit coupling lay 0 to 1.1 eV above the measured optical gap."}, "notes": ["The change that spin–orbit coupling makes to the gap is from HSE06 made self-consistent with it.", "Coordinates of k are in the reciprocal axes of the conventional cell.", "The remaining notes are on the crystal's structure and ground state.", "Few compounds of Pa have been made, so a missing competing phase is likelier than usual."], "structure": {"cell": {"a": 13.588, "b": 4.046, "c": 6.868, "beta": 121.12}, "sites": [["Y", "2a", 0, 0, 0], ["Pa", "2d", 0, 0.5, 0.5], ["S", "4i", 0.1202, 0, 0.7772], ["S", "4i", 0.3824, 0, 0.7013]], "relaxed_in": "r²SCAN+rVV10", "starting_structure": "a calculated one from the Alexandria database"}, "values": {"band_gap_eV": 2.42, "gap_type": "indirect", "valence_top_at": "zone-boundary point k = (1, 0, −0.5)", "conduction_bottom_at": "zone-boundary point k = (0.5, 0.5, 0)", "least_direct_gap_eV": 2.52, "least_direct_gap_at": "zone-boundary point k = (1, 0, −0.5)", "band_gap_with_spin_orbit_eV": 2.31, "least_direct_gap_with_spin_orbit_eV": 2.45}, "ground_state": {"method": "r²SCAN+rVV10", "program": "dft", "energy_above_hull_meV_per_atom": 53, "band_gap_eV": 1.61, "band_gap_with_spin_orbit_eV": 1.44, "magnetic_order": "none"}, "run_times": {"this_property": ["HSE06 single point with band energies, 2 runs (6 atoms): 20 s (36 k-points, bands at 1 k-point) and 55 s (72 k-points, bands at 4 k-points) on 16 vCPUs (Intel Xeon).", "HSE06+SOC single point with band energies (6 atoms, 36 k-points, bands at 1 k-point): 2.2 min on 16 vCPUs (Intel Xeon).", "Together these used 56 vCPU-minutes."]}}